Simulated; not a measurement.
{"formula": "Pb3SnBr6Cl2", "space_group": "C2/m", "property": "band gap", "method": {"name": "HSE06, without phonons or spin–orbit coupling, but for the values that name the coupling", "program": "dft", "known_error": "In our tests on ten halides of Tl or Pb, HSE06 without spin–orbit coupling missed the measured gap by 0.3 eV on average, either way."}, "notes": ["The change that spin–orbit coupling makes to the gap is from HSE06 made self-consistent with it.", "In our tests on five halides of Tl or Pb, HSE06's gap with the coupling was 0.4 to 1.0 eV narrower than the measured one.", "Coordinates of k are in the reciprocal axes of the conventional cell."], "structure": {"cell": {"a": 14.721, "b": 8.697, "c": 6.464, "beta": 93.2}, "sites": [["Pb", "2a", 0, 0, 0], ["Pb", "4f", 0.25, 0.25, 0.5], ["Sn", "2d", 0, 0.5, 0.5], ["Br", "4i", 0.3403, 0, 0.7642], ["Br", "8j", 0.0867, 0.2545, 0.7622], ["Cl", "4i", 0.168, 0, 0.2567]], "relaxed_in": "r²SCAN+rVV10", "starting_structure": "a calculated one from the Alexandria database"}, "values": {"band_gap_eV": 2.78, "gap_type": "indirect", "valence_top_at": "zone-boundary point k = (1, 0, 0)", "conduction_bottom_at": "Γ", "least_direct_gap_eV": 3.0, "least_direct_gap_at": "Γ", "band_gap_with_spin_orbit_eV": 2.15, "least_direct_gap_with_spin_orbit_eV": 2.34}, "ground_state": {"method": "r²SCAN+rVV10", "program": "dft", "energy_above_hull_meV_per_atom": 72, "band_gap_eV": 2.36, "band_gap_with_spin_orbit_eV": 1.74, "magnetic_order": "none"}, "run_times": {"this_property": ["HSE06 single point with band energies, 2 runs (12 atoms): 12 s (9 k-points, bands at 1 k-point) and 27 s (36 k-points, bands at 5 k-points) on 16 vCPUs (Intel Xeon).", "HSE06+SOC single point with band energies (12 atoms, 9 k-points, bands at 1 k-point): 64 s on 16 vCPUs (Intel Xeon).", "Together these used 27 vCPU-minutes."]}}